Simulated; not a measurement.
{"formula": "LaCoZn2", "space_group": "R3m", "property": "relaxed structure and formation energy", "method": {"name": "r²SCAN", "program": "dft", "known_error": "On magnetic metals in our tests, it missed measured formation enthalpies by 0.08 eV per atom and volumes by 2% on average. Its competing phases and elements may have used any of our builds. Put on one zero, their energies agreed within 0.13 meV per atom in nine of ten, but about one magnetic run in fifty ended in another state."}, "notes": ["A learned potential took the relaxation's first steps, and DFT finished it. No distortion of lower symmetry was looked for, except any that an order of spins or orbitals brings, so the crystal may be unstable against one.", "The hull is built from a list of measured and predicted phases of these elements, in the same method. Most of those were relaxed by a learned potential and then loosely by DFT, which in a few left the potential's cell as it was.", "In our tests the cohesive energies of 22 transition metals missed by 0.4 eV per atom on average, and a compound carries its elements' errors in proportion.", "The states at the Fermi level are averaged over about 0.1 eV.", "A label such as Zn1 counts that element's sites, in the structure's order.", "The formation energy is relative to double hcp La, ferromagnetic fcc Co (lower in r²SCAN than its usual form) and hcp Zn.", "r²SCAN puts the magnetic metals Cr, Fe and Co too low in energy beside many of their compounds, so one that has been made can seem unstable, most of all where that element is among its competing phases. In our tests, the formation energies of CoSb, Co₂P, Zr₂Co, HfCo₂, FeGe, FeSi and Cr₃Si lay about 0.1 to 0.2 eV per atom above measured ones, but those of Pt's alloys with Cr or Fe (CrPt₃, FePt, FePt₃ and Fe₃Pt) lay about as far below.", "r²SCAN can give a metal moments that are too large, or that the real one lacks, and can choose the wrong order."], "caution": "Some of these results are doubtful; see the notes after them.", "structure": {"cell": {"a": 4.287, "c": 14.966}, "sites": [["La", "3a", 0, 0, 0], ["Co", "3a", 0, 0, 0.1933], ["Zn", "3a", 0, 0, 0.5174], ["Zn", "3a", 0, 0, 0.8028]], "relaxed_in": "r²SCAN", "before_relaxation": {"source": "a calculated one from the Alexandria database", "space_group": "R3m", "cell": {"a": 4.304, "c": 14.793}, "sites": [["La", "3a", 0, 0, 0], ["Co", "3a", 0, 0, 0.1859], ["Zn", "3a", 0, 0, 0.5163], ["Zn", "3a", 0, 0, 0.7994]]}}, "values": {"formation_energy_eV_per_atom": -0.141, "energy_above_hull_meV_per_atom": 159, "cohesive_energy_eV_per_atom": 3.04, "band_gap_eV": 0.0, "states_at_fermi_level_per_eV_per_atom": 0.62, "unenhanced_sommerfeld_coefficient_mJ_per_K2_per_mol_of_atoms": 1.46, "density_g_per_cm3": 6.87, "volume_Å3_per_atom": 19.85, "magnetic_order": "antiferromagnetic", "kind_of_order_is_decided_in_this_method": true, "net_moment_μB_per_formula_unit": 0.0, "dimensions_of_bonding": 3, "is_polar": true, "nearest_neighbours_Å": {"Co–Zn": 2.48, "Zn–Zn": 2.58, "La–Co": 2.89}, "neighbours": {"La": "4 Co (1 at 2.89 and 3 at 3.24 Å) and 7 Zn (1 at 2.95, 3 at 3.21 and 3 at 3.33 Å)", "Co": "6 Zn (3 at 2.48 and 3 at 2.62 Å) and 4 La (1 at 2.89 and 3 at 3.24 Å)", "Zn1": "3 Co at 2.48 Å, 3 Zn at 2.58 Å and 3 La at 3.33 Å", "Zn2": "3 Zn at 2.58 Å, 3 Co at 2.62 Å and 4 La (1 at 2.95 and 3 at 3.21 Å)"}, "lowest_mixture_of_other_formulas": [{"formula": "LaZn2", "space_group": "Imma", "share_of_atoms": 0.75, "formation_energy_eV_per_atom": -0.4, "structure_is_from": "the Materials Project"}, {"formula": "Co", "share_of_atoms": 0.25}], "energy_above_that_mixture_meV_per_atom": 159}, "notes_on_the_results": {"notes": ["Another structure of this formula, one from Alexandria in space group Cmcm, lies 62 meV per atom below the crystal. That structure has a formation energy of −0.202 eV per atom and 18.3 Å³ per atom, and is listed with 8 atoms in its primitive cell. On its own mesh of k-points, that structure's gap is zero in r²SCAN.", "A non-collinear magnetic order, of which none was calculated, is likely to be lower.", "In its magnetic order, a distortion strains the crystal by up to 1.5% and shifts atoms by up to 0.03 Å, which is averaged out in the structure that is given."]}, "run_times": {"relaxation_and_ground_state": ["The learned potential PET-OMat, first guess at the structure, which DFT may not use (4 atoms): 10 s on 4 vCPUs (AMD EPYC).", "r²SCAN single point, 6 runs: from 8 s (4 atoms, 448 k-points, light settings) to 31 s (8 atoms, 224 k-points, spin-polarised, light settings) on 4 vCPUs (Intel Xeon), summing to 2.0 min.", "r²SCAN single point, 6 runs (spin-polarised): from 9 s (8 atoms, 256 k-points, light settings) to 8.3 min (16 atoms, 864 k-points) on 16 vCPUs (Intel Xeon), summing to 12 min.", "r²SCAN relaxation, 5 runs (spin-polarised): from 26 s (4 atoms, 675 k-points, 6 steps) to 91 s (4 atoms, 3,125 k-points, 4 steps) on 16 vCPUs (Intel Xeon), summing to 4.7 min.", "r²SCAN single point with band energies (16 atoms, 864 k-points, bands at 221 k-points, spin-polarised): 5.4 min on 16 vCPUs (Intel Xeon).", "Together these used 6.1 vCPU-hours."]}}